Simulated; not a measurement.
{"formula": "Zn4TeSe3", "space_group": "P-43m", "property": "surface energy and band edges", "of": {"face": "(1 0 0)", "terminations": ["half a plane of Zn, with 2 Se at 1.39 Å beneath it as cut", "half a plane of Zn, with TeSe at 1.49 Å beneath it as cut"]}, "method": {"name": "r²SCAN+rVV10 on a slab, with HSE06 for the band edges that are marked so", "program": "dft", "known_error": "In our tests on ten faces, ionisation energies were on average 0.4 eV off in HSE06 and 0.8 in r²SCAN, and up to 1.1 and 1.7 too low (MgO), and seven faces' affinities 0.3 and 0.4 eV off on average, and up to 0.9 and 1.2; the surface energy is untested."}, "notes": ["The cut leaves half of one plane on each side, and a face that ends in a whole plane can have very different values.", "The cut breaks 9.1 Zn–Se (2.46 Å) and 3.0 Zn–Te (2.58 Å) bonds per nm², for the two new faces together.", "The slab's two sides differ, so its energy and stress are their means, and any pair of numbers is in the order of the terminations.", "The slab is bare and stoichiometric. A learned potential (PET-OMat) chose its cut and starting positions, from which r²SCAN+rVV10 relaxed it, with its middle held. A reconstruction may have been missed.", "The remaining notes are on the crystal's structure and ground state.", "The gap in r²SCAN+rVV10 is typically 20 to 30% too narrow, by our tests.", "With spin–orbit coupling a gap in r²SCAN+rVV10 is usually too narrow, so it needn't be nearer the real one than the gap without."], "caution": "Some of these results are doubtful; see the notes after them.", "values": {"mean_surface_energy_J_per_m2": 0.65, "ionisation_energy_eV": [5.52, 5.38], "electron_affinity_eV": [3.95, 3.81], "ionisation_energy_hse06_eV": [5.81, 5.67], "electron_affinity_hse06_eV": [3.67, 3.54], "mean_tensile_surface_stress_averaged_over_directions_N_per_m": 0.0, "outer_atoms_move_out_from_slab_middle_A": [{"Zn": -1.21}, {"Zn": -1.29}]}, "structure": {"cell": {"a": 5.754}, "sites": [["Zn", "4e", 0.2591, 0.2591, 0.2591], ["Te", "1a", 0, 0, 0], ["Se", "3c", 0, 0.5, 0.5]], "relaxed_in": "r²SCAN+rVV10", "starting_structure": "an ordered model of a disordered alloy, made by putting other elements into a structure from the Materials Project or the Crystallography Open Database and relaxing it with the learned potential PET-OMat", "slab": {"atoms": 32, "thickness_A": 23.0, "surface_cell": {"a": 5.75, "b": 5.75, "gamma": 90.0}}}, "ground_state": {"method": "r²SCAN+rVV10", "program": "dft", "energy_above_hull_meV_per_atom": 20, "magnetic_order": "none"}, "notes_on_the_results": {"notes": ["Relaxing moves Zn atoms by up to 1.3 Å, so the values are of a face that has rearranged, and may no longer end as it was cut.", "The values leave out spin–orbit coupling, which takes the crystal's gap from 1.57 to 1.40 eV, and can move both band edges."]}, "run_times": {"this_property": ["The learned potential PET-OMat, first guess at the structure, which DFT may not use (8 atoms): 8 s on 4 vCPUs (Intel Xeon).", "The learned potential PET-OMat, screening and relaxations of candidate slabs, 4 runs (at most 128 atoms): from 70 s (1 face) to 2.9 min (9 faces) on 16 vCPUs, summing to 7.7 min.", "r²SCAN+rVV10 single point, 20 runs: from 10 s (8 atoms, 171 k-points) to 8.4 min (128 atoms, 21 k-points, cell with vacuum) on 16 vCPUs (AMD EPYC), summing to 49 min.", "r²SCAN+rVV10 single point, 6 runs: from 9 s (8 atoms, 72 k-points) to 1.7 min (8 atoms, 1,176 k-points) on 4 vCPUs (AMD EPYC), summing to 3.4 min.", "r²SCAN+rVV10 relaxation in a fixed cell, 4 runs (cell with vacuum, 4 steps): from 19 s (24 atoms, 9 k-points) to 29 s (24 atoms, 6 k-points) on 16 vCPUs, summing to 92 s.", "r²SCAN+rVV10 single point with band energies, 2 runs (cell with vacuum): 45 s (32 atoms, 16 k-points, bands at 24 k-points) and 61 s (40 atoms, 12 k-points, bands at 22 k-points) on 16 vCPUs (AMD EPYC).", "r²SCAN+rVV10 single point with band energies (8 atoms, 54 k-points, bands at 1 k-point): 8 s on 4 vCPUs (AMD EPYC).", "HSE06 single point (8 atoms, 54 k-points): 13 s on 16 vCPUs (AMD EPYC).", "HSE06 single point, 2 runs (24 atoms, cell with vacuum): 5.7 min (6 k-points) and 7.1 min (9 k-points) on 16 vCPUs (AMD EPYC).", "Together these used 20 vCPU-hours.", "These runs were for 7 cuts of its faces together."]}}